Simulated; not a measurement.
{"formula": "Ba4Bi2O", "space_group": "I4/mmm", "property": "effective masses", "method": {"name": "r²SCAN+rVV10 without spin–orbit coupling or phonons, as the bare bands' conductivity masses, averaged over each edge's carriers at 300 K", "program": "The DFT code and BoltzTraP2 26.3.1", "known_error": "In our tests on two lead chalcogenides, of whose gaps spin–orbit coupling takes much, masses without it were about four times the measured ones or more."}, "notes": ["A carrier's mass is the harmonic mean over directions.", "The distance to the next band is the least at one k-point, among the states within 0.1 eV of the edge.", "Coordinates of k are in the reciprocal axes of the conventional cell.", "The remaining notes are on the crystal's structure and ground state.", "The ground state's two gaps alone don't show whether spin–orbit coupling has inverted the bands.", "Without spin–orbit coupling, the gap in r²SCAN+rVV10 of a compound of Pb, Bi or Po can be far wider than the real one, as it is in PbTe and Bi₂Te₃.", "With spin–orbit coupling a gap in r²SCAN+rVV10 is usually too narrow, unless the bands are inverted, so it needn't be nearer the real one than the gap without."], "caution": "Some of these results are doubtful; see the notes after them.", "values": {"electron_mass_mₑ": 0.24, "electron_masses_by_direction_mₑ": {"in the ab plane": 0.17, "along c": 0.85}, "electron_density_of_states_mass_mₑ": 0.28, "effective_density_of_conduction_states_at_300_K_per_cm3": 3.6e+18, "conduction_bottom_at": "zone-boundary point k = (0, 0, 1)", "distance_to_the_next_conduction_band_eV": 0.37, "hole_mass_mₑ": 0.33, "hole_masses_by_direction_mₑ": {"in the ab plane": 0.23, "along c": 6.5}, "hole_density_of_states_mass_mₑ": 1.0, "effective_density_of_valence_states_at_300_K_per_cm3": 2.6e+19, "valence_top_at": "zone-boundary point k = (0, 0, 1)", "distance_to_the_next_valence_band_eV": 0.0}, "structure": {"cell": {"a": 5.285, "c": 18.475}, "sites": [["Ba", "4c", 0, 0.5, 0], ["Ba", "4e", 0, 0, 0.1693], ["Bi", "4e", 0, 0, 0.3615], ["O", "2a", 0, 0, 0]], "relaxed_in": "r²SCAN+rVV10", "starting_structure": "a calculated one from the Open Quantum Materials Database"}, "ground_state": {"method": "r²SCAN+rVV10", "program": "dft", "energy_above_hull_meV_per_atom": 0, "magnetic_order": "none"}, "notes_on_the_results": {"notes": ["Spin–orbit coupling, which is left out, takes much of HSE06's gap, so the real masses may be far from these, and even several times lighter.", "Two bands meet at the valence top.", "Spin–orbit coupling may invert these bands, which would make these masses false."]}, "run_times": {"this_property": ["r²SCAN+rVV10 single point with band energies, 3 runs (7 atoms, 100 k-points): from 7 s (bands at 1 k-point) to 13 s (bands at 73 k-points) on 4 vCPUs (AMD EPYC), summing to 30 s.", "r²SCAN+rVV10 single point with band energies, 4 runs (7 atoms, 100 k-points): from 6 s (bands at 121 k-points) to 13 s (bands at 320 k-points) on 16 vCPUs (AMD EPYC), summing to 39 s.", "BoltzTraP2, band interpolation and Boltzmann transport (7 atoms, 5 bands, 426 irreducible k-points): 9 s on 4 vCPUs (AMD EPYC).", "Together these used 13 vCPU-minutes."]}}